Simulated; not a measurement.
{"formula": "Nb5H4", "space_group": "I4/m", "property": "relaxed structure and formation energy", "method": {"name": "r²SCAN", "program": "dft", "known_error": "On compounds other than oxides and halides in our tests, it missed measured formation enthalpies by 0.06 eV per atom and volumes by 1.6% on average. Its competing phases and elements may have used any of our builds. Put on one zero, their energies agreed within 0.13 meV per atom in nine of ten, but about one magnetic run in fifty ended in another state."}, "notes": ["A learned potential took the relaxation's first steps, and DFT finished it. No distortion of lower symmetry was looked for, except any that an order of spins or orbitals brings, so the crystal may be unstable against one.", "The hull is built from a list of measured and predicted phases of these elements, in the same method. Most of those were relaxed by a learned potential and then loosely by DFT, which in a few left the potential's cell as it was.", "In our tests the cohesive energies of 22 transition metals missed by 0.4 eV per atom on average, and a compound carries its elements' errors in proportion.", "The states at the Fermi level are averaged over about 0.1 eV.", "The formation energy leaves out zero-point energy, which matters with so much hydrogen.", "A label such as Nb1 counts that element's sites, in the structure's order.", "The formation energy is relative to bcc Nb and H₂ molecules.", "Our list of phases has no other structure of this formula, so none was compared."], "structure": {"cell": {"a": 7.683, "c": 3.447}, "sites": [["Nb", "2a", 0, 0, 0], ["Nb", "8h", 0.201, 0.4004, 0], ["H", "8h", 0.0006, 0.7487, 0]], "relaxed_in": "r²SCAN", "before_relaxation": {"source": "a calculated one from the Alexandria database", "space_group": "I4/m", "cell": {"a": 7.689, "c": 3.474}, "sites": [["Nb", "2a", 0, 0, 0], ["Nb", "8h", 0.2011, 0.3997, 0], ["H", "8h", 0.003, 0.7476, 0]]}}, "values": {"formation_energy_eV_per_atom": -0.237, "energy_above_hull_meV_per_atom": 27, "cohesive_energy_eV_per_atom": 4.85, "band_gap_eV": 0.0, "states_at_fermi_level_per_eV_per_atom": 0.2, "unenhanced_sommerfeld_coefficient_mJ_per_K2_per_mol_of_atoms": 0.47, "density_g_per_cm3": 7.65, "volume_Å3_per_atom": 11.31, "magnetic_order": "none", "dimensions_of_bonding": 3, "is_polar": false, "nearest_neighbours_Å": {"Nb–H": 1.92}, "neighbours": {"Nb1": "4 H at 1.93 Å and 14 Nb (8 at 2.97, 4 at 3.44 and 2 at 3.45 Å)", "Nb2": "3 H (2 at 1.92 and 1 at 1.93 Å) and 14 Nb (8 at 2.97 to 2.99 and 6 at 3.42 to 3.45 Å)", "H": "4 Nb (2 at 1.92 and 2 at 1.93 Å)"}, "lowest_mixture_of_other_formulas": [{"formula": "Nb4H3", "space_group": "Pccm", "share_of_atoms": 0.778, "formation_energy_eV_per_atom": -0.26, "structure_is_by_analogy": true}, {"formula": "NbH", "space_group": "Cccm", "share_of_atoms": 0.222, "formation_energy_eV_per_atom": -0.28, "structure_is_from": "OQMD"}], "energy_above_that_mixture_meV_per_atom": 27}, "notes_on_the_results": {"notes": ["Through its 4 H, Nb1 shares corners with 12 Nb (Nb–H–Nb 101 to 126°). Through its 3 H, Nb2 shares corners with 9 Nb (Nb–H–Nb 101 to 128°).", "The relaxed crystal is itself among the listed phases, one from Alexandria.", "No lower state came from starting with parallel spins."]}, "run_times": {"relaxation_and_ground_state": ["The learned potential PET-MAD, first guess at the structure, which DFT may not use (9 atoms): 11 s on 4 vCPUs (Intel Xeon).", "r²SCAN single point, 5 runs (9 atoms): from 3 s (320 k-points, light settings) to 11 s (1,029 k-points) on 4 vCPUs, summing to 34 s.", "r²SCAN relaxation (9 atoms, 375 k-points, 6 steps): 16 s on 4 vCPUs (Intel Xeon Platinum 8488C).", "r²SCAN single point with band energies (9 atoms, 648 k-points, bands at 317 k-points): 17 s on 4 vCPUs (AMD EPYC).", "Together these used 5.2 vCPU-minutes."]}}